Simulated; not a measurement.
{"property": "adsorption energy", "adsorbate": "imidazole", "adsorbate_name": "imidazole", "adsorbate_formula": "C3H4N2", "surface": "bare Mo(110)", "series": ["Adsorption of aromatic rings on bare Mo(110), changing the ring", "Adsorption of imidazole on the close-packed faces of bare metals, changing the metal", "Adsorption of imidazole on the metals, nitrides and oxides that meet in selective deposition, changing the surface"], "definition": "The energy of the slab with one adsorbate, less those of the relaxed clean slab and the free adsorbate, so that a negative one means binding. It has no zero-point, thermal or spin–orbit term.", "method": "Plane-wave PAW DFT, with a dipole correction and Gaussian smearing of 0.2 eV, extrapolated to none. r²SCAN+rVV10 relaxed the slabs at a cutoff of 570 eV with a Γ-centred 3×3 mesh. rev-vdW-DF2 and vdW-DF2 each relaxed the lowest structure and its references again, with no search of its own (so a looser form may be lower in it) and with the slab scaled to its own lattice, at 510 eV (570 for vdW-DF2). The free adsorbate is in a box, at Γ with 0.01 eV of smearing, relaxed from a conformer that the learned potential OrbMol chose. The DFT code's cutoffs are the middle of a smooth edge, and its single points have its search for lower electronic states. The slab's runs have no spin.", "slab": "The slab was cut from the bulk crystal, with 4 atomic layers. The lowest 2 are held at the bulk's places. Its cell has 64 Mo, and one adsorbate on one side, which is 0.89 per nm².", "search": "The learned potential PET-MAD with D3 and another learned potential proposed poses from 240 starts and 48 further moves. DFT took a few steps in 10 trials, and went on to relax 4. The search was for the whole molecule, and didn't look for its reactions, whose products may lie much lower. Starts were put in contact, so a barrier may lie between the gas and a structure here.", "known_errors": "Against 16 measured energies of NH₃ and small organic molecules on Cu, Ag, Au and Pt, r²SCAN+rVV10 failed our check. It missed them by 0.22 eV on average (31% of their mean), always binding too strongly, and changes between like cases by 0.22 eV (42%). The other methods' errors in the energies were 11% in rev-vdW-DF2, 34% in vdW-DF2 and 55% in RPBE (4 cases). Against the RPA on its own structures, on Cu, Ru, Mo and TiN, r²SCAN+rVV10 bound molecules more strongly by 0.42 eV on average (44%, in 38 cases), and atoms and radicals by 0.45 eV (12%, in 17). rev-vdW-DF2 did so by 21% and 13%. In 70 random cases, two searches that were at least as thorough as this one differed by over 0.05 eV in five (by up to 1.2 eV, or about 50%), and in a sixth only one of them found a minimum with the molecule whole. So a lower structure is missed in a few per cent or more. In 25 cases, 1.3 to 2 times the area moved the energy by 0.02 eV on average (1%), and 0.19 at most. On ten metallic faces two more held layers moved CO's and O's energies by 0.06 eV on average (2%), and by 0.13 at most.", "adsorption_energy_eV": {"r²SCAN+rVV10": -2.57, "rev-vdW-DF2": -2.34, "vdW-DF2": -1.04}, "agreement": "The 3 functionals agree on the sign. They span 1.53 eV, or 60% of r²SCAN+rVV10's value.", "log10_of_the_desorption_rate_per_s": {"about": "Only an estimate, which takes the binding energy for the barrier. Its prefactor of 1e16 per second is assumed, and could be off by two or three powers of ten. Each 0.1 eV of error in the energy is about another, and r²SCAN+rVV10 mostly binds too strongly, so the true rate is probably higher, and may lie outside the range. A reaction may come first.", "150 °C": {"r²SCAN+rVV10": -15, "range_over_the_functionals": [-15, 4]}, "300 °C": {"r²SCAN+rVV10": -7, "range_over_the_functionals": [-7, 7]}}, "in_r²SCAN+rVV10": {"geometry": {"about": "A bond here is a distance within 0.4 Å of the sum of two covalent radii, or 0.3 Å with H.", "binding": "3 of its C are each bonded to 1 Mo of the surface; 1 of its N is bonded to 2 Mo of the surface; 1 of its N is bonded to 1 Mo of the surface.", "bonds_to_the_surface": {"adsorbate C (which had bonds to 1 C, 1 H and 1 N) to surface Mo": {"ang": [2.14, 2.25], "bond_index_ICOBI": [0.47, 0.41]}, "adsorbate N (which had bonds to 2 C) to surface Mo": {"ang": [2.16, 2.25], "bond_index_ICOBI": [0.47, 0.35]}, "adsorbate C (which had bonds to 1 H and 2 N) to surface Mo": {"ang": [2.22], "bond_index_ICOBI": [0.56]}, "adsorbate N (which had bonds to 2 C and 1 H) to surface Mo": {"ang": [2.2], "bond_index_ICOBI": [0.4]}}, "height_of_its_lowest_N_over_the_outermost_Mo_ang": 1.67, "its_most_changed_bonds_free_and_adsorbed_ang": {"C–N": [[1.311, 1.454], [1.361, 1.497], [1.374, 1.481], [1.372, 1.423]], "C–C": [[1.368, 1.461]], "C–H": [[1.078, 1.096], [1.076, 1.089], [1.078, 1.085]]}, "largest_move_in_the_slab_but_for_H_ang": {"Mo": 0.16}, "shortest_distance_to_its_periodic_images_ang": 7.07}, "parts_of_the_energy_eV": {"straining_the_slab": 0.34, "straining_the_adsorbate": 3.87, "joining_the_two_in_those_shapes": -6.78}, "rVV10's_term_within_the_whole_eV": -0.55, "bader_charges_e": {"net_on_the_adsorbate's_atoms": -1.25, "at_its_closest_bonds_before_and_after": {"adsorbate C (which had bonds to 1 H and 2 N)": [1.07, 0.32], "adsorbate N (which had bonds to 2 C and 1 H)": [-1.3, -1.09], "adsorbate C (which had bonds to 1 C, 1 H and 1 N)": [0.46, 0.14], "adsorbate N (which had bonds to 2 C)": [-1.19, -1.17]}}, "dipole_of_the_free_adsorbate_debye": 3.76, "work_function_clean_and_covered_eV": [4.74, 3.91], "d_band_centre_of_the_clean_site_from_the_fermi_level_eV": {"Mo": -0.22}, "other_relaxed_structures": [{"binding": "2 of its N are each bonded to 1 Mo of the surface; 2 of its C are each bonded to 1 Mo of the surface; 1 of its C is bonded to 2 Mo of the surface.", "closest_bonds": ["adsorbate N (which had bonds to 2 C) to surface Mo, 2.09 Å", "adsorbate N (which had bonds to 2 C and 1 H) to surface Mo, 2.17 Å"], "energy_from_the_same_zero_eV": -2.56}], "structure": {"about": "In Å, from the slab's nearest atom, with z along the outward normal.", "cell_ang": [[10.891, 0.0, 0.0], [-3.63, 10.268, 0.0], [0.0, 0.0, 28.0]], "adsorbate": ["C -0.38 0.28 2.09", "C 0.82 -0.55 2.02", "N 0.41 -1.97 2.09", "C -1.08 -1.97 1.89", "N -1.43 -0.58 1.64", "H -0.59 1.14 2.71", "H 1.73 -0.30 2.58", "H 0.70 -2.46 2.93", "H -1.57 -2.39 2.78"], "nearest_atoms_of_the_slab": ["Mo 0.00 0.00 0.00", "Mo -2.80 -0.07 0.05", "Mo 0.91 -2.75 0.09", "Mo -1.88 -2.75 -0.03", "Mo 2.67 -0.14 0.01", "Mo -0.96 2.47 -0.04", "Mo 1.79 2.47 -0.09", "Mo -0.97 -5.27 -0.05", "Mo 3.57 -2.69 -0.05", "Mo -0.97 -1.43 -2.17"]}}, "as_the_other_functionals_relaxed_it": {"rev-vdW-DF2": {"lattice_longer_by_percent": 0.1, "bond_from_its_C_to_Mo_ang": 2.15}, "vdW-DF2": {"lattice_longer_by_percent": 2.7, "bond_from_its_C_to_Mo_ang": 2.25}}, "orbital_levels_from_the_vacuum_eV": {"about": "An empty level within 1.2 eV of the vacuum is left out.", "r²SCAN+rVV10": {"free_adsorbate": {"highest_filled": -5.85}}}, "runs_below": "They are those on the slab with its adsorbate, and any that ran out of memory. The references' had like inputs, and are left out with their warnings. The first steps were stopped after six on purpose, which the DFT code can call a failure.", "run_times": ["relaxations with a learned potential, and not DFT (73 atoms): 16 s on one shared H100.", "search for poses with the learned potential PET-MAD-S 1.6.0 and D3 (73 atoms): 643 s on 16 vCPUs (AMD EPYC).", "r²SCAN+rVV10 first steps from several poses in the DFT code, 3 runs (73 atoms): 896 to 2,200 s each on 8 vCPUs (AMD EPYC).", "r²SCAN+rVV10 relaxation, 4 runs (73 atoms): 255 to 637 s each on 8 vCPUs (AMD EPYC).", "run in the DFT code that needed more memory, 3 runs: 310 to 536 s each on 8 vCPUs (AMD EPYC).", "r²SCAN+rVV10 single point, 2 runs (73 atoms): 435 to 542 s each on 16 vCPUs (AMD EPYC).", "r²SCAN+rVV10 single point (73 atoms): 470 s on 8 vCPUs (AMD EPYC).", "rev-vdW-DF2 relaxation (73 atoms): 283 s on 8 vCPUs (AMD EPYC).", "rev-vdW-DF2 single point (73 atoms): 101 s on 8 vCPUs (AMD EPYC).", "vdW-DF2 relaxation (73 atoms): 530 s on 8 vCPUs (AMD EPYC).", "vdW-DF2 single point (73 atoms): 87 s on 16 vCPUs (AMD EPYC)."]}